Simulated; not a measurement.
{"formula": "KBaYSi2O7", "space_group": "P2_1/c", "property": "point defect", "of": {"defect": "Ba on K's site"}, "method": {"name": "r²SCAN supercell at one k-point, searched from several starting structures in PBEsol, relaxed in VASP, given its energies by single points in our DFT code, corrected for its size, and set against HSE06's band edges", "program": "VASP 6.6.1 for the supercells' structures, with our DFT code for their energies, our DFT code for the band edges and the permittivity, and pydefect 0.10.1 for the correction", "known_error": "This sort of defect wasn't checked systematically, but donors' levels deeper than 0.1 eV were 0.4 eV from measured ones on average, and anion vacancies' 0.6 eV; formation energies were 0.5 eV off for Schottky and Frenkel pairs, nearly all in halides, and a like calculation of neutral oxygen vacancies was 0.8 eV off. All those tests but the oxygen vacancies' had VASP's energies for the supercells, and not our DFT code's. The cells weren't relaxed again in our DFT code, which would usually change the energies only slightly. A capture's relaxation and emission peak are more sensitive to that."}, "notes": ["Charges from +1 to −1 were calculated, in a supercell of 96 atoms whose images lie 11.3 Å apart. There, at one mean-value k-point, away from Γ, VASP relaxed twelve defect structures with PBEsol, and then, with r²SCAN, the best at each charge that the defect held. A relaxation stops, often at its first step in the second functional, once it is predicted to gain under 4 meV more in the first or 8 meV in the second, and that gain is counted. One that runs out of steps may have up to 50 meV left. The size correction (after Kumagai and Oba) uses a static permittivity of 9.0 to 11.9 by axis.", "The remaining notes are on the crystal's structure and ground state.", "The gap in r²SCAN is typically 20 to 30% too narrow, by our tests."], "caution": "Some of these results are doubtful; see the notes after them.", "values": {"host_band_gap_eV": 6.49, "stable_charges": [1, 0], "further_charges_may_be_stable": true, "transition_levels": [{"charges": "+1/0", "above_valence_band_eV": 5.71, "below_conduction_band_eV": 0.78, "kind": "electron localised at the defect"}], "formation_energy_with_fermi_level_at_valence_band_top_eV": {"+1": -4.29, "0": 1.43, "-1": 8.46}, "formation_energy_with_fermi_level_in_mid_gap_eV": -1.04, "growth_for_these_energies": {"favours_the_defect": "most", "chemical_potentials_from_elements_at_0_K_eV": {"Ba": -1.83, "K": -0.96}, "in_equilibrium_with": ["elemental Si", "solid Ba₂SiO₄ from the Materials Project", "solid BaY₂Si₃O₁₀ from the Materials Project", "solid Y₂SiO₅ from the Materials Project"]}, "opposite_growth": {"chemical_potentials_from_elements_at_0_K_eV": {"Ba": -6.19, "K": -2.71}, "in_equilibrium_with": ["O₂ gas at 1000 K and 1 bar", "solid BaY₂Si₃O₁₀ from the Materials Project", "solid K₃YSi₂O₇ (structure by analogy)", "solid K₃YSi₆O₁₅ (structure by analogy)"], "adds_to_formation_energy_eV": 2.62}, "unpaired_electrons": {"+1": 0, "0": 1}, "capture_of_a_carrier": {"charge_before": 0, "captures": "hole", "zero_phonon_line_eV": 5.71, "relaxation_energy_eV": 0.89, "mean_phonon_energy_meV": 50, "huang_rhys_factor": 17.9, "classical_barrier_to_nonradiative_capture_eV": 6.52, "emission_peak_if_radiative_eV": 4.82, "emission_width_at_300_K_eV": 0.57}}, "structure": {"cell": {"a": 9.78, "b": 5.729, "c": 14.237, "beta": 117.01}, "sites": [["K", "4e", 0.0041, 0.2347, 0.1351], ["Ba", "4e", 0.4648, 0.2309, 0.328], ["Y", "4e", 0.2612, 0.2406, 0.5218], ["Si", "4e", 0.171, 0.7447, 0.1464], ["Si", "4e", 0.3265, 0.7287, 0.3786], ["O", "4e", 0.0088, 0.2404, 0.4361], ["O", "4e", 0.1777, 0.7029, 0.7638], ["O", "4e", 0.2577, 0.0013, 0.6513], ["O", "4e", 0.2639, 0.5395, 0.6271], ["O", "4e", 0.2998, 0.0347, 0.9083], ["O", "4e", 0.3239, 0.5807, 0.9612], ["O", "4e", 0.4798, 0.7431, 0.3613]], "relaxed_in": "r²SCAN", "starting_structure": "a measured one from the Crystallography Open Database"}, "ground_state": {"method": "r²SCAN", "program": "our DFT code", "energy_above_hull_meV_per_atom": 0, "magnetic_order": "none"}, "notes_on_the_results": {"notes": ["Aligned by the mean electrostatic potential, HSE06's valence-band top lies 0.79 eV below r²SCAN's, and its conduction-band bottom 0.22 eV above r²SCAN's, whose gap is 5.47 eV with the supercell's settings. Unless it is said below, a deep level stays put while those edges move, so its depth changes by that edge's shift.", "The formation energies and levels are from single points in our DFT code with r²SCAN, at the same k-point, on the structures that VASP relaxed: the perfect cell's and the defect's at charges of +1, 0 and −1, and also as the trapped electron distorts it. The elements' energies are our DFT code's too, as the chemical potentials are. The structures, the spins, the orbitals that decide which states count and the relaxation that follows a capture are VASP's. So are r²SCAN's own gap and band edges above, and the energy by which the perfect crystal traps a carrier, which therefore compares only roughly with the energies here.", "At the level (+1/0) the electron is localised on a single Ba (one with 9 O neighbours). Its energy is taken from the orbital that it fills, in the distorted cell with that orbital empty, since r²SCAN would spread it out, and moves with the conduction-band bottom from r²SCAN to HSE06. It isn't known whether the defect can turn negative, since no starting structure put a second electron into the first one's distortion.", "At a charge of +1, it has 9 O at 2.78 to 3.10 Å and 3 Si at 3.16 to 3.31 Å, where K had 9 O at 2.77 to 3.15 Å and 3 Si at 3.15 to 3.32 Å. At a charge of 0 the defect has the localised electron. 49% of its orbital is on one Ba, with 12% on another Ba and 7% on one Y, up to 4.9 Å away. The first Ba's 9 bonds to O, of 2.78 to 3.10 Å, change by between −0.03 and +0.13 Å. Farther out, one O at 3.86 Å moves most, by 0.34 Å outwards.", "At a charge of −1 it or the atoms near it can rearrange, but the best such structure that was found misses being stable by 0.55 eV where it comes nearest: it has 9 O at 2.83 to 3.23 Å and 4 Si at 3.23 to 3.30 Å, where K had 9 O at 2.77 to 3.15 Å and 3 Si at 3.15 to 3.32 Å.", "At a charge of 0 the defect can capture a hole from the valence-band top, which frees 5.71 eV. The atoms then move, by 2.9 amu^½ Å in mass-weighted distance, and give 0.89 eV to phonons, so the emission peaks at 4.82 eV. Of that relaxation, 0.40 eV is the correction for the cell's size, mostly for the ions' polarisation beyond it. The motion and its forces are only those within the cell. By the forces that set off that motion, the phonons' mean energy is 50 meV, and so the Huang–Rhys factor is 18. That makes the band 0.50 eV wide at half its height in the cold, and 0.57 eV at 300 K. The two states' parabolas cross 6.5 eV up, which is the classical barrier to capture without light. Any error in HSE06's gap passes into these energies. Stiff modes rule the phonons' mean energy, so the Huang–Rhys factor is a lower bound. The hole is taken from its band's edge, though by this method it first traps itself in this crystal, by 0.70 eV, which would lower the zero-phonon line by as much. In our tests in GaN, this method's emission peaks were 0.15 to 0.9 eV too low.", "At a charge of −1 the extra electrons spread widely from each of the search's usual starting structures that settled in PBEsol, whose conduction band lies too low. So four distorted starting structures were relaxed again at a k-point where that band lies 0.51 eV higher. The lowest structure that kept those electrons localised was relaxed in r²SCAN at the usual k-point, and kept them there too.", "Whether the perfect crystal traps an electron as deeply isn't known.", "O₂ is taken as no richer than at 1000 K and 1 bar, and all else is at 0 K. With the Fermi level less than 4.29 eV above the valence-band top its energy is below zero, so it would form until it had pushed the Fermi level back.", "Only the nearest neighbours are listed, so longer bonds may be left out. HSE06 often makes so wide a gap too narrow, by a few tenths of an eV or, in the widest, by over 2 eV, so levels may lie further from one edge or both than is given, and one just inside the true gap may be missed. The edges' error also passes into the formation energies of charged states, and of those with a shallow or localised carrier."]}, "run_times": {"this_property": ["Our DFT code, r²SCAN single point (48 atoms, 18 k-points): 10 s on 16 vCPUs (AMD EPYC).", "Our DFT code, HSE06 single point (48 atoms, 8 k-points): 2.5 min on 32 vCPUs (AMD EPYC).", "Our DFT code, r²SCAN single point with band energies (48 atoms, 30 k-points, bands at 4 k-points): 16 s on 16 vCPUs (AMD EPYC).", "Our DFT code, r²SCAN DFPT Γ-point phonons, permittivity and Born charges with their ground state (48 atoms, 18 k-points, further k-points of its own for the field's response): 2.6 min on 16 vCPUs (AMD EPYC).", "pydefect, finite-size charge corrections, 19 runs: 2 to 6 s each on 4 vCPUs, summing to 58 s.", "Our DFT code, r²SCAN single point, 5 runs (96 atoms, 1 k-point): from 38 s (charged cell) to 82 s (spin-polarised) on 4 vCPUs (Intel Xeon), summing to 4.2 min.", "Our DFT code, r²SCAN single point with band energies (48 atoms, 30 k-points, bands at 12 k-points): 72 s on 4 vCPUs (Intel Xeon).", "Its runs, timed or not, include those on the perfect crystal, and any on an element, but not those behind its hull of competing phases."]}}